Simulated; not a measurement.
{"formula": "Co2SiO4", "space_group": "Pnma", "property": "the elastic constants, and the bulk, shear and Young's moduli", "method": {"name": "small strains, starting from the crystal as relaxed in optB86b-vdW", "program": "VASP 6.6.1", "run_in": "optB86b-vdW", "as_run": ["VASP strained the relaxed crystal, in optB86b-vdW."], "in_general": "The cell is strained slightly along each independent direction, its atoms are relaxed, and the elastic constants are read from the stresses, in the ground state's own method and magnetic order. The moduli are Hill's means for a dense polycrystal at 0 K. They say how a perfect crystal gives at first, and nothing of when it yields or breaks. Our DFT code, VASP or ABINIT gives the forces and stresses, and our own scripts fit the constants to them. Outside our DFT code they also relax the atoms, and they correct VASP's stress for its cutoff.", "caveats": ["The ground state's runs didn't search the filling of the open d or f shell, so a state of lower energy, perhaps with a gap, may have been missed."]}, "notes": ["VASP strained the relaxed crystal, in optB86b-vdW."], "structure": {"cell": {"a": 10.021, "b": 5.91, "c": 4.852}, "sites": [["Co", "4a", 0, 0, 0], ["Co", "4c", 0.2311, 0.25, 0.4938], ["Si", "4c", 0.407, 0.25, 0.927], ["O", "4c", 0.0598, 0.25, 0.7125], ["O", "4c", 0.4078, 0.25, 0.265], ["O", "8d", 0.1634, 0.5276, 0.2783]], "relaxed_in": "optB86b-vdW", "starting_structure": "a measured one from the Crystallography Open Database"}, "values": {"bulk_modulus_in_GPa": null, "shear_modulus_in_GPa": null, "Young's_modulus_in_GPa": null}, "notes_on_the_results": {"notes": ["Stiffness: no result. A strained cell's calculation didn't finish."]}, "run_times": {"this_calculation": ["The learned potential PET-OMat, finite-difference Hessian to precondition DFT's relaxation, 4 runs (28 atoms): 16 to 17 s each on 4 vCPUs (AMD EPYC), summing to 67 s.", "VASP, optB86b-vdW relaxation in a fixed cell for the elastic constants, 3 runs (28 atoms, 720 k-points, spin-polarised): from 6.5 h (4 steps) to 7.0 h (5 steps) on 32 vCPUs (AMD EPYC), summing to 20 h.", "VASP, optB86b-vdW relaxation in a fixed cell for the elastic constants, unfinished (28 atoms, 720 k-points, spin-polarised): 10 h on 32 vCPUs (AMD EPYC).", "Together these used 963 vCPU-hours."]}}